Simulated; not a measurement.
{"formula": "Pd4Ag3Bi2", "space_group": "P-3m1", "property": "electric field gradients and quadrupole couplings", "method": {"name": "r²SCAN", "program": "our DFT code", "known_error": "In our tests on 74 crystals, 83 quadrupole couplings of various elements lay typically 10% from the measured ones, and within 25% four times in five, though small ones can be far off."}, "notes": ["The gradients are for atoms at rest. Vzz is the tensor's principal value of largest size. A coupling is the size of eQVzz/h, for the isotope's tabulated quadrupole moment Q (Stone, IAEA, INDC(NDS)-0833, 2021, and for Bi arXiv:2503.19488). A site's number counts its element's sites in the structure's order. The gradients are calculated with harder PAW data than usual, which can change the gradients at elements other than Bi by about a tenth.", "Spin–orbit coupling is left out, which can move the gradients at and beside Bi. In our tests it moved some heavy elements' by next to nothing, and Bi's in Bi₂Se₃ by over half."], "caution": "Some of these results are doubtful; see the notes after them.", "values": {"sites": {"Pd1": {"Vzz_1e21_V_per_m2": -3.67, "asymmetry": 0.0, "isotope": "105Pd", "quadrupole_coupling_size_MHz": 58.5, "highest_NQR_line_MHz": 17.6}, "Pd2": {"Vzz_1e21_V_per_m2": 0.29, "asymmetry": 0.0, "isotope": "105Pd", "quadrupole_coupling_size_MHz": 4.57, "highest_NQR_line_MHz": 1.37}, "Ag1": {"Vzz_1e21_V_per_m2": 1.9, "asymmetry": 0.0}, "Ag2": {"Vzz_1e21_V_per_m2": 2.5, "asymmetry": 0.0}, "Bi": {"Vzz_1e21_V_per_m2": 11.3, "asymmetry": 0.0, "Vzz_axis": "along c (along its bonds to Ag and Pd)", "isotope": "209Bi", "quadrupole_coupling_size_MHz": 116, "highest_NQR_line_MHz": 19.3}}}, "structure": {"cell": {"a": 4.639, "c": 8.754}, "sites": [["Pd", "2c", 0, 0, 0.3352], ["Pd", "2d", "1/3", "2/3", 0.1119], ["Ag", "1a", 0, 0, 0], ["Ag", "2d", "1/3", "2/3", 0.4454], ["Bi", "2d", "1/3", "2/3", 0.7842]], "relaxed_in": "r²SCAN", "starting_structure": "a calculated one from the Alexandria database"}, "ground_state": {"method": "r²SCAN", "program": "our DFT code", "energy_above_hull_meV_per_atom": 47, "magnetic_order": "none"}, "notes_on_the_results": {"notes": ["By Löwdin's projections, Bi's p orbital along the axis of Vzz holds 1.10 electrons, and the two across it 1.12 each on average. These counts move charge from anions to cations, so they compare only between sites with like neighbours, and to about 0.03 electron. In our tests an imbalance of under 0.2 electron followed the gradient poorly.", "The gradient at Pd1 and Pd2 is what is left of large parts that cancel. In our repeats of gradients over 0.3 × 10²¹ V/m² that passed our other checks, our DFT code's and VASP's sizes differed by over a quarter at 3 of 36 sites of Pd and 12 of 55 of Pt.", "At Pd1, Pd2, Ag1 and Ag2, a coarser mesh of k-points may change the gradient by up to a quarter, or by 0.04 × 10²¹ V/m² where it is small."]}, "run_times": {"this_property": ["Our DFT code, r²SCAN single point with electric field gradients, 2 runs (9 atoms, 800 eV cutoff): 49 s (1,536 k-points) and 57 s (3,000 k-points) on 16 vCPUs (Intel Xeon).", "Our DFT code, r²SCAN single point (9 atoms, 648 k-points): 21 s on 4 vCPUs (AMD EPYC).", "Together these used 30 vCPU-minutes."]}}